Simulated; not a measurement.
{"formula": "Ca2MnPd3Sb4", "space_group": "P-4m2", "property": "electric field gradients and quadrupole couplings", "method": {"name": "r²SCAN", "program": "our DFT code", "known_error": "In our tests on 74 crystals, none a known magnet or with a U, 83 quadrupole couplings lay typically 10% from the measured ones, but small ones can be far off, and in four salts with nearly degenerate d orbitals Fe's Mössbauer splittings were mostly 1.6 to 3 times too large."}, "notes": ["The gradients are for atoms at rest. Vzz is the tensor's principal value of largest size. A coupling is the size of eQVzz/h, for the isotope's tabulated quadrupole moment Q (Stone, IAEA, INDC(NDS)-0833, 2021). A site's number counts its element's sites in the structure's order.", "Spin–orbit coupling is left out, which can move the gradients at and beside Sb. In our tests it moved some heavy elements' by next to nothing, and Bi's in Bi₂Se₃ by over half.", "The gradients are those of the magnetic state, whose order, uneven filling of the orbitals or slight distortion can give a site a gradient or an asymmetry that the structure's symmetry forbids. Where it makes a site's atoms differ, the largest is given. An NQR line leaves out the hyperfine field of that order, which would split it.", "The remaining notes are on the crystal's structure and ground state.", "r²SCAN can give a metal moments that are too large, or that the real one lacks, and can choose the wrong order."], "caution": "Some of these results are doubtful; see the notes after them.", "structure": {"cell": {"a": 4.445, "c": 11.522}, "sites": [["Ca", "2g", 0, 0.5, 0.2436], ["Mn", "1a", 0, 0, 0], ["Pd", "1b", 0.5, 0.5, 0], ["Pd", "2g", 0, 0.5, 0.6356], ["Sb", "1c", 0.5, 0.5, 0.5], ["Sb", "1d", 0, 0, 0.5], ["Sb", "2g", 0, 0.5, 0.8629]], "relaxed_in": "r²SCAN", "starting_structure": "a calculated one from the Alexandria database"}, "values": {"sites": {"Ca": {"Vzz_1e21_V_per_m2": 0.88, "asymmetry": 0.12, "isotope": "43Ca", "quadrupole_coupling_size_MHz": 0.865, "highest_NQR_line_MHz": 0.185}, "Mn": {"Vzz_1e21_V_per_m2": -0.04}, "Pd1": {"Vzz_1e21_V_per_m2": 0.83, "asymmetry": 0.0, "isotope": "105Pd", "quadrupole_coupling_size_MHz": 13.2, "highest_NQR_line_MHz": 3.95}, "Pd2": {"Vzz_1e21_V_per_m2": -6.07, "asymmetry": 0.0, "isotope": "105Pd", "quadrupole_coupling_size_MHz": 96.9, "highest_NQR_line_MHz": 29.1}, "Sb1": {"Vzz_1e21_V_per_m2": -20.1, "asymmetry": 0.0, "Vzz_axis": "along c", "isotope": "121Sb", "quadrupole_coupling_size_MHz": 264, "highest_NQR_line_MHz": 79.3}, "Sb2": {"Vzz_1e21_V_per_m2": -21.1, "asymmetry": 0.0, "Vzz_axis": "along c", "isotope": "121Sb", "quadrupole_coupling_size_MHz": 277, "highest_NQR_line_MHz": 83.2}, "Sb3": {"Vzz_1e21_V_per_m2": 7.13, "asymmetry": 0.32, "Vzz_axis": "at right angles to c", "isotope": "121Sb", "quadrupole_coupling_size_MHz": 93.6, "highest_NQR_line_MHz": 27.5}}}, "ground_state": {"method": "r²SCAN", "program": "our DFT code", "energy_above_hull_meV_per_atom": 48, "magnetic_order": "ferromagnetic"}, "notes_on_the_results": {"notes": ["By Löwdin's projections, Sb1's p orbital along the axis of Vzz holds 1.34 electrons, and the two across it 1.04 each on average; Sb2's p orbital along the axis of Vzz holds 1.35 electrons, and the two across it 1.03 each on average; Sb3's p orbital along the axis of Vzz holds 1.30 electrons, and the two across it 1.36 each on average. These counts move charge from anions to cations, so they compare only between sites with like neighbours, and to about 0.03 electron. In our tests such counts followed large changes of a gradient, but not always those of about 10%.", "The gradient at Pd1 and Pd2 is what is left of large parts that cancel. In our repeats of gradients over 0.3 × 10²¹ V/m² that passed our other checks, our DFT code's and VASP's sizes differed by over a quarter at 3 of 36 sites of Pd and 12 of 55 of Pt.", "At Ca, Mn, Pd1 and Pd2, a coarser mesh of k-points may change the gradient by up to a quarter, or by 0.04 × 10²¹ V/m² where it is small.", "At Mn the asymmetry comes out as 0.00, and 55Mn's coupling and highest NQR line as 0.288 and 0.087 MHz. Only Vzz is given as a value, and it shows only that the gradient is near zero, since in a metal so small a one may be mostly the k-mesh's noise."]}, "run_times": {"this_property": ["Our DFT code, r²SCAN single point with electric field gradients, 2 runs (10 atoms, spin-polarised): 74 s (784 k-points) and 1.8 min (1,620 k-points) on 16 vCPUs (AMD EPYC).", "Our DFT code, r²SCAN single point (10 atoms, 512 k-points, spin-polarised): 67 s on 16 vCPUs (AMD EPYC).", "Together these used 66 vCPU-minutes."]}}